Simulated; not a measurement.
{"formula": "BiNbO4", "space_group": "Pnna", "property": "lattice thermal conductivity", "of": {"temperature_K": 300}, "method": {"name": "the phonons' Boltzmann equation with three-phonon, four-phonon and isotope scattering, and wave-like tunnelling between branches, on forces from r²SCAN", "program": "The DFT code, phono3py 4.13 and FourPhonon 1.3, with our own scripts for the force constants", "known_error": "In our test of r²SCAN near 300 K on 44 crystals that are bonded in three dimensions, it lay typically 13% above single crystals' measured values and 50% above polycrystals', and one in ten was off by a factor of 2."}, "notes": ["The conductivity is a mean over directions, for the perfect lattice as it is at 0 K, whether or not that survives to this temperature.", "The force constants were fitted to the forces in 58 randomly displaced supercells, with Born charges found by perturbation theory with r²SCAN.", "The strongest bonds set the cubic forces' share, which says little of a loosely held atom.", "The carriers' medians are weighted by the heat that each mode carries, and that of the free path needn't be the product of the other two. These medians follow whichever modes still carry the heat, so more scattering can raise them.", "Branches are counted from the lowest at each wavevector.", "The phonons' mesh has 243 wavevectors, and a listed mode's share of the heat is that of all its equivalent wavevectors together. The modes nearest Γ also stand for the longer waves that the mesh misses, so their shares, and those of the lowest frequencies, depend on the mesh.", "Tunnelling between branches is in the conductivity, and is left out of the shares of the heat and of the medians. Tunnelling isn't calculated again for any figure in grains, with one isotope or without four-phonon scattering.", "The grains' walls are taken to scatter every phonon.", "Wavevectors q are in the reciprocal axes of the conventional cell.", "The vibrations are calculated without spin–orbit coupling, which can shift them with such heavy atoms.", "The remaining notes are on the crystal's structure and ground state.", "With spin–orbit coupling a gap in r²SCAN is usually too narrow, so it needn't be nearer the real one than the gap without."], "structure": {"cell": {"a": 5.709, "b": 11.725, "c": 5.017}, "sites": [["Bi", "4c", 0.25, 0, 0.2183], ["Nb", "4d", 0.6514, 0.25, 0.25], ["O", "8e", 0.0826, 0.0985, 0.914], ["O", "8e", 0.1426, 0.6943, 0.0041]], "relaxed_in": "r²SCAN", "starting_structure": "a measured one from the Crystallography Open Database"}, "values": {"conductivity_W_per_m_K": 2.6, "conductivity_by_axis_W_per_m_K": {"a": 3.1, "b": 2.5, "c": 2.1}, "isotopically_pure_conductivity_W_per_m_K": 2.6, "conductivity_in_100_nm_grains_W_per_m_K": 2.3, "lattice_thermal_diffusivity_mm2_per_s": 1.1, "isochoric_heat_capacity_MJ_per_m3_K": 2.34, "heat_carriers": {"median_free_path_nm": 6.3, "median_speed_km_per_s": 2.0, "median_lifetime_ps": 4.2, "percent_of_heat_capacity_that_carries_half_the_heat": 3.7}, "frequency_below_which_heat_is_carried_cm-1": {"50%": 60, "90%": 297}, "percent_of_heat_by_frequency_cm-1": {"0 to 50": 41, "50 to 100": 21, "100 to 150": 14, "150 to 200": 5, "200 to 250": 5, "250 to 300": 3, "300 to 350": 2, "350 to 400": 1, "400 to 450": 1, "450 to 500": 1, "over 500": 5}, "percent_of_heat_by_branch": {"1": 13, "2": 20, "3": 6, "4": 6, "5": 7, "6": 1, "7 to 72": 47}, "modes_that_carry_the_most_heat": [{"branch": 2, "at": "q = (1/9, 0, 1/9)", "equivalent_wavevectors": 4, "frequency_cm-1": 23, "speed_km_per_s": 2.1, "lifetime_ps": 48, "percent_of_heat": 2.9}, {"branch": 2, "at": "q = (1/9, 1/3, 0)", "equivalent_wavevectors": 4, "frequency_cm-1": 30, "speed_km_per_s": 3.1, "lifetime_ps": 14, "percent_of_heat": 2.4}, {"branch": 4, "at": "q = (1/9, 0, 1/9)", "equivalent_wavevectors": 4, "frequency_cm-1": 42, "speed_km_per_s": 3.9, "lifetime_ps": 11, "percent_of_heat": 2.3}, {"branch": 2, "at": "q = (0, 1/3, 1/9)", "equivalent_wavevectors": 4, "frequency_cm-1": 27, "speed_km_per_s": 2.2, "lifetime_ps": 21, "percent_of_heat": 1.8}, {"branch": 2, "at": "q = (1/9, 1/3, 1/9)", "equivalent_wavevectors": 8, "frequency_cm-1": 36, "speed_km_per_s": 2.4, "lifetime_ps": 10, "percent_of_heat": 1.8}, {"branch": 1, "at": "q = (1/9, 1/3, 1/9)", "equivalent_wavevectors": 8, "frequency_cm-1": 28, "speed_km_per_s": 2.0, "lifetime_ps": 14, "percent_of_heat": 1.7}, {"branch": 5, "at": "q = (1/9, 1/3, 0)", "equivalent_wavevectors": 4, "frequency_cm-1": 46, "speed_km_per_s": 3.7, "lifetime_ps": 5.2, "percent_of_heat": 1.3}, {"branch": 1, "at": "q = (0, 1/3, 1/9)", "equivalent_wavevectors": 4, "frequency_cm-1": 24, "speed_km_per_s": 2.6, "lifetime_ps": 11, "percent_of_heat": 1.3}], "heat_capacity_weighted_anharmonic_linewidth_percent_of_frequency": 3.2, "cubic_forces_at_classical_thermal_displacements_percent_of_harmonic": 14, "four_phonon_percent_of_heat_carrying_phonons_scattering": 14, "tunnelling_percent_of_conductivity": 20}, "ground_state": {"method": "r²SCAN", "program": "dft", "energy_above_hull_meV_per_atom": 0, "magnetic_order": "none"}, "notes_on_the_results": {"notes": ["The conductivity would be 20% higher without four-phonon scattering, and 1% lower in the relaxation-time approximation.", "Our own correction for the longest sound waves, which phono3py's mesh samples poorly, gives 7% of the conductivity.", "A separate calculation of its harmonic spectrum, by frozen waves, found no imaginary mode at its own wavevectors.", "The remaining notes are on the crystal's structure and ground state.", "Without spin–orbit coupling, a wide gap in r²SCAN of an oxide of Bi is typically within about 10% of the measured edge of absorption."]}, "run_times": {"this_property": ["Drawing of randomly displaced supercells: 2 s on 4 vCPUs (Intel Xeon).", "r²SCAN single point, 62 runs: from 8 s (72 atoms, 4 k-points) to 91 s (120 atoms, 6 k-points) on 16 vCPUs, summing to 28 min.", "r²SCAN DFPT permittivity and Born charges with their ground state (24 atoms, 24 k-points, 6×6×6 k-mesh for the field's response in a reduced basis): 5.8 min on 16 vCPUs (AMD EPYC).", "phono3py and FourPhonon, phonon Boltzmann transport with three-phonon scattering and randomly sampled four-phonon processes, after a fit of force constants to given forces (24 atoms, 243 three-phonon q-points): 5.9 min on 16 vCPUs (Intel Xeon).", "Together these used 11 vCPU-hours."]}}